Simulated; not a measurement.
{"compound": "Al2(C9H14N2)2(Me)2", "formula": "C20H34Al2N4", "g_per_mol": 384.5, "ligands_with_charges_guessed_from_their_bond_lengths": {"C9H14N2": "CC(C)(C)[N-]Cc1ccc[n-]1, bound by 2 N to 2 metal atoms", "Me": "[CH3-], bound by 1 C"}, "crystal": "The start is a measured structure (at 150 K, Huang et al., 2011, doi:10.1039/c1dt10442j; COD 7016216). As it's used here, it's in C2/c and is made of molecules, with 4 C20H34Al2N4 in a primitive cell.", "method": "Plane-wave PAW DFT in VASP 6.6.1, at 520 eV, without spin–orbit coupling. rev-vdW-DF2 relaxed the crystal, with its cell and in its starting symmetry unless a mode at Γ proved clearly unstable, and the free molecule. r²SCAN-D4, r²SCAN+rVV10 and, in all but the dearest crystals, PBE0-D4 are single points on those structures. The compound is taken to stay this crystal and to evaporate whole: melting, other crystal forms, the loss of a ligand and decomposition weren't calculated, so a value doesn't show that it can be sublimed. Each molecule is in a cube that keeps it over 9 Å from its images, with a dipole correction. The crystal's k-mesh is 2×2×1 for its energies, in a primitive cell of 9.2×9.2×26.0 Å, and repeats over at least 10.5 Å for its relaxation. PBE0's exact exchange is cut off at 7 Å in both phases. No other size of molecule was tried in the vapour. Its vibrations weren't calculated, so it has no vapour pressure, and the crystal's stability is untested.", "known_errors": ["In a check against measurements, rev-vdW-DF2 met our marks for enthalpies and temperatures, but missed our mark for changes between like compounds. They're mostly halides, carbonyls, cyclopentadienyls and β-diketonates, with no amide or alkoxide. Some vibrations, single points and gases' shapes were redone after its first scores.", "On 69 measured crystals the enthalpy's mean error was 13% in rev-vdW-DF2, 13% in r²SCAN-D4, 19% in r²SCAN+rVV10 and 11% in PBE0-D4, with biases of +8%, +3%, +17% and +3%. Part of that is the measurements', as two of one compound differ by 13% on average, in the 39 that have several. In rev-vdW-DF2 the change between 92 like pairs was off by 14 kJ/mol (81% of its mean size), with the right sign in 40 of the 53 changes of 10 kJ/mol or more.", "On 29, the kelvins at which a measured pressure is reached were off by 8%, 12%, 8% and 12%, in that order of methods, and the pressures by a mean 1.0, 1.6, 1.0 and 1.7 powers of ten. For the 16 metal-organics, hypothetical packings included, log10 of the calculated pressure over the measured one averaged +1.2, +1.9, +0.1 and +2.4, and 9 M(acac)3's entropies of sublimation were 12 to 20% too high, which r²SCAN+rVV10's high enthalpies offset.", "Hypothetical packings were off by 24% in 25 enthalpies and 15% in 6 temperatures, in rev-vdW-DF2. The worst temperature, ZrBr4's, was off by -44%.", "A second DFT program, our DFT code, repeated 44 early crystals' static energies on the same structures. It differed by a mean 1.5% in r²SCAN+rVV10, but was always lower in rev-vdW-DF2: by 4 to 7% for compounds with carbon, and by up to 18% for halides.", "In small crystals, 680 eV (six tested) or finer grids (five) moved the static energies by 0.6% at most. Another 3 Å on the least vacuum and the mesh's least repeat (eleven) moved them by up to 0.3%, or 2% in SbI3. A larger cell for the vibrations moved six crystals' entropies by up to 1.6%, and their lowest optical modes by up to 7%, but in 39 whose first cell had forces of over 0.04 eV/Å it moved the entropy by up to 6%, and in 17 of those a low mode by 10 to 58%. ", "For a random 30 early molecules of over 35 atoms, a longer search of the gas's shapes, from another seed, gained at most 0.6 kJ/mol (0.3% of the static energy). "], "spin": {"net_unpaired_electrons": "0", "about": "No other spin of the crystal's own molecule was calculated. The monomer's spin was chosen separately."}, "sublimation": [{"change": "Al2(C9H14N2)2(Me)2, crystal → Al2(C9H14N2)2(Me)2, gas", "static_energy_kJ_per_mol": {"rev-vdW-DF2": 157.8, "r²SCAN-D4": 146.2, "r²SCAN+rVV10": 163.6, "PBE0-D4": 141.6, "range": "22.0 kJ/mol, 14% of their mean size"}, "enthalpy_at_298_K_kJ_per_mol_guessed_as_2RT_less": {"rev-vdW-DF2": 152.9, "r²SCAN-D4": 141.3, "r²SCAN+rVV10": 158.6, "PBE0-D4": 136.6, "range": "22.0 kJ/mol, 15% of their mean size"}}, {"change": "1/2 Al2(C9H14N2)2(Me)2, crystal → AlC10H17N2 (the monomer), gas", "static_energy_kJ_per_mol": {"rev-vdW-DF2": 192.4, "r²SCAN-D4": 194.6, "r²SCAN+rVV10": 205.0, "PBE0-D4": 194.4, "range": "12.6 kJ/mol, 6% of their mean size"}, "enthalpy_at_298_K_kJ_per_mol_guessed_as_2RT_less": {"rev-vdW-DF2": 187.4, "r²SCAN-D4": 189.6, "r²SCAN+rVV10": 200.0, "PBE0-D4": 189.5, "range": "12.6 kJ/mol, 7% of their mean size"}}], "parts_of_the_first_static_energy_kJ_per_mol": {"parting_the_rigid_molecules_in_rev-vdW-DF2": 161.2, "their_relaxing_in_the_gas_in_rev-vdW-DF2": -3.4, "the_D4_term_of_r²SCAN-D4": 87.8, "the_D4_term_of_PBE0-D4": 135.9}, "in_rev-vdW-DF2": {"mean_bonds_Å": {"measured": {"Al–N": 1.927, "Al–C": 1.949}, "relaxed_crystal": {"Al–N": 1.942, "Al–C": 1.967}, "gas": {"Al–N": 1.944, "Al–C": 1.968}}, "crystal": {"density_g_per_cm3": 1.225, "short_contacts_between_molecules_Å": {"C···H": 2.53, "H···H": 2.04, "C···C": 3.46}, "space_group": "C2/c", "hall_symbol": "-C 2yc", "cell_Å_and_degrees": [10.755, 14.999, 25.952, 90.0, 95.364, 90.0], "fractional_sites": "Al 0.4630 0.1445 0.8003; Al 0.5178 0.5831 0.9766; N 0.4908 0.0273 0.8222; N 0.6266 0.1438 0.7698; N 0.5184 0.5618 0.9062; N 0.8752 0.0004 0.9797; C 0.5131 0.8890 0.8557; C 0.6193 0.9079 0.8287; C 0.4359 0.9634 0.8509; C 0.6028 0.9935 0.8088; C 0.6600 0.3075 0.7733; C 0.7512 0.2128 0.8459; C 0.3403 0.7088 0.7602; C 0.6842 0.0523 0.7796; C 0.7197 0.2171 0.7870; C 0.4116 0.2219 0.8560; C 0.0557 0.0279 0.8245; C 0.9610 0.9696 0.8396; C 0.0888 0.0835 0.8662; C 0.9401 0.9923 0.8899; C 0.7840 0.0899 0.0485; C 0.6721 0.9542 0.0111; C 0.6834 0.0956 0.9592; C 0.8529 0.9564 0.9269; C 0.7541 0.0340 0.9992; C 0.5308 0.7107 0.9930; H 0.4965 0.8276 0.8765; H 0.6985 0.8643 0.8245; H 0.3456 0.9755 0.8653; H 0.6360 0.3135 0.7313; H 0.5756 0.3191 0.7933; H 0.2267 0.8611 0.7853; H 0.7989 0.1504 0.8584; H 0.6664 0.2196 0.8664; H 0.3141 0.7683 0.8581; H 0.3210 0.7064 0.7178; H 0.3950 0.6496 0.7730; H 0.3996 0.7675 0.7698; H 0.7026 0.0205 0.7426; H 0.7758 0.0597 0.8018; H 0.3113 0.2388 0.8516; H 0.4631 0.2853 0.8613; H 0.4290 0.1837 0.8924; H 0.0937 0.0293 0.7871; H 0.9115 0.9190 0.8158; H 0.1573 0.1371 0.8704; H 0.8310 0.0516 0.0807; H 0.6957 0.1154 0.0611; H 0.8419 0.1483 0.0409; H 0.6435 0.9151 0.9760; H 0.5870 0.9775 0.0276; H 0.7216 0.9096 0.0401; H 0.7432 0.1519 0.9497; H 0.6015 0.1235 0.9760; H 0.6488 0.0618 0.9230; H 0.8635 0.8832 0.9304; H 0.7555 0.9665 0.9111; H 0.6217 0.7357 0.9821; H 0.5236 0.7308 0.0334; H 0.4579 0.7471 0.9685"}, "gas": {"Al2(C9H14N2)2(Me)2": {"search": "The learned potential OrbMol-v2 relaxed 24 shaken starts, with any groups turned, and no other isomer tried. DFT relaxed the shape that it has in the crystal's start, and the potential's lowest. They ended within 0.3 kJ/mol.", "ligand_atoms_at_bonding_distance": "Al has 1 C and 3 N (×2)", "dipole_D": 5.61, "structure_Å": "Al -1.346 -0.422 0.546; Al 1.311 0.464 0.594; N -1.564 -0.970 -1.205; N 1.637 0.883 -1.176; N 0.428 -1.323 0.631; N -0.463 1.364 0.506; C -1.846 -1.295 -3.418; C 2.052 1.047 -3.385; C -0.579 -1.832 -3.050; C 0.766 1.606 -3.135; C -2.420 -0.774 -2.271; C 2.555 0.611 -2.171; C -0.438 -1.612 -1.692; C 0.543 1.486 -1.775; C 0.576 -1.558 3.104; C -0.310 -3.445 1.762; C 2.137 -2.855 1.656; C 0.211 3.565 1.522; C -2.227 2.964 1.311; C -0.759 1.779 2.942; C 0.637 -1.990 -0.719; C -0.588 1.931 -0.900; C 0.711 -2.294 1.767; C -0.811 2.415 1.549; C -2.881 -0.780 1.725; C 2.773 0.910 1.835; H -2.286 -1.292 -4.412; H 2.552 0.972 -4.348; H 0.148 -2.305 -3.706; H 0.082 2.028 -3.866; H -3.381 -0.281 -2.134; H 3.504 0.132 -1.941; H 1.322 -0.759 3.207; H -0.429 -1.129 3.228; H 0.733 -2.267 3.931; H -0.082 -4.144 2.582; H -0.299 -4.023 0.827; H -1.331 -3.066 1.918; H 2.349 -3.506 2.518; H 2.881 -2.044 1.654; H 2.278 -3.456 0.746; H 1.220 3.200 1.766; H 0.258 4.073 0.548; H -0.065 4.321 2.273; H -2.971 2.153 1.324; H -2.311 3.496 0.353; H -2.490 3.675 2.110; H 0.236 1.362 3.157; H -1.512 0.987 3.058; H -0.964 2.546 3.704; H 1.629 -1.737 -1.131; H 0.632 -3.081 -0.571; H -1.554 1.646 -1.351; H -0.590 3.030 -0.831; H -3.335 -1.732 1.401; H -3.662 -0.009 1.608; H -2.679 -0.866 2.804; H 3.558 0.135 1.821; H 2.507 1.074 2.890; H 3.248 1.837 1.470"}, "AlC10H17N2 (the monomer)": {"search": "The learned potential OrbMol-v2 relaxed 24 shaken starts, with its groups turned and its ligands swung about the metal. DFT relaxed the shape that it has in the crystal's start, and the potential's lowest. They ended within 0.3 kJ/mol.", "net_unpaired_electrons": 0, "ligand_atoms_at_bonding_distance": "Al has 1 C and 2 N", "dipole_D": 3.29, "structure_Å": "Al 0.620 0.221 -1.090; N -0.894 1.227 -0.927; N 0.415 -0.598 0.489; C -2.755 2.475 -0.728; C -2.635 1.667 0.443; C -1.679 2.184 -1.544; C -1.487 0.913 0.296; C -0.805 -0.117 1.160; C 1.894 0.191 -2.560; C 2.429 -1.935 0.299; C 1.711 -1.112 2.543; C 0.402 -2.916 1.377; C 1.213 -1.622 1.178; H -3.546 3.189 -0.944; H -3.314 1.647 1.292; H -1.411 2.584 -2.518; H -1.503 -0.954 1.359; H -0.564 0.329 2.145; H 1.608 0.912 -3.341; H 1.949 -0.804 -3.028; H 2.910 0.446 -2.222; H 2.114 -2.320 -0.685; H 3.046 -1.035 0.146; H 3.062 -2.701 0.770; H 0.877 -0.920 3.234; H 2.278 -0.176 2.419; H 2.368 -1.858 3.017; H 0.034 -3.289 0.408; H -0.464 -2.755 2.036; H 1.027 -3.698 1.837"}}}, "run_times": ["r²SCAN single point on a molecule, to choose its spin, in VASP, 2 runs (30 to 60 atoms): 51 to 53 s each on 16 vCPUs (AMD EPYC, Intel Xeon).", "rev-vdW-DF2 relaxation of a crystal and its cell in VASP (240 atoms): 3,924 s on 32 vCPUs (Intel Xeon).", "single points on a crystal, up to r²SCAN+rVV10, in VASP (240 atoms): 831 s on 32 vCPUs (AMD EPYC).", "single points on a crystal, up to PBE0, in VASP (240 atoms): 6,173 s on 32 vCPUs (AMD EPYC).", "rev-vdW-DF2 single point on a molecule in its crystal's shape, in VASP, 2 runs (60 atoms): 139 to 148 s each on 16 vCPUs (AMD EPYC, Intel Xeon).", "a search of a molecule's shapes, with the learned potential OrbMol-v2, 3 runs (30 to 60 atoms): 47 to 156 s each on 8 vCPUs (AMD EPYC).", "rev-vdW-DF2 relaxation of a molecule in VASP, 4 runs (30 to 60 atoms): 674 to 1,497 s each on 16 vCPUs (AMD EPYC, Intel Xeon).", "single points on a molecule, up to r²SCAN+rVV10, in VASP, 2 runs (30 to 60 atoms): 265 to 496 s each on 16 vCPUs (AMD EPYC).", "single points on a molecule, up to PBE0, in VASP, 2 runs (30 to 60 atoms): 173 to 421 s each on 16 vCPUs (AMD EPYC, Intel Xeon)."]}